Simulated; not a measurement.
{"formula": "K3Na2ZnF9", "space_group": "P-3m1", "property": "relaxed structure and formation energy", "method": {"name": "r²SCAN", "program": "dft", "known_error": "On oxides and halides in our tests, it missed measured formation enthalpies by 0.07 eV per atom and volumes by 1% on average. Its competing phases and elements may have used any of our builds. Put on one zero, their energies agreed within 0.13 meV per atom in nine of ten, but about one magnetic run in fifty ended in another state."}, "notes": ["A learned potential took the relaxation's first steps, and DFT finished it. No distortion of lower symmetry was looked for, except any that an order of spins or orbitals brings, so the crystal may be unstable against one.", "The hull is built from a list of measured and predicted phases of these elements, in the same method. Most of those were relaxed by a learned potential and then loosely by DFT, which in a few left the potential's cell as it was.", "The states at the Fermi level are averaged over about 0.1 eV.", "A label such as K1 counts that element's sites, in the structure's order.", "The formation energy is relative to bcc K, bcc Na, hcp Zn and F₂ molecules.", "Our list of phases has no other structure of this formula, so none was compared.", "Without a U, r²SCAN can turn an insulating oxide or halide with moments into a metal.", "r²SCAN can give a metal moments that are too large, or that the real one lacks, and can choose the wrong order."], "caution": "Some of these results are doubtful; see the notes after them.", "structure": {"cell": {"a": 5.833, "c": 7.41}, "sites": [["K", "1a", 0, 0, 0], ["K", "2d", "1/3", "2/3", 0.3129], ["Na", "2d", "1/3", "2/3", 0.8157], ["Zn", "1b", 0, 0, 0.5], ["F", "3e", 0.5, 0, 0], ["F", "6i", 0.1543, 0.8457, 0.6481]], "relaxed_in": "r²SCAN", "before_relaxation": {"source": "a calculated one from the Alexandria database", "space_group": "P-3m1", "cell": {"a": 5.996, "c": 7.531}, "sites": [["K", "1a", 0, 0, 0], ["K", "2d", "1/3", "2/3", 0.3161], ["Na", "2d", "1/3", "2/3", 0.8158], ["Zn", "1b", 0, 0, 0.5], ["F", "3e", 0.5, 0, 0], ["F", "6i", 0.1539, 0.8461, 0.6503]]}}, "values": {"formation_energy_eV_per_atom": -2.525, "energy_above_hull_meV_per_atom": 45, "cohesive_energy_eV_per_atom": 3.46, "band_gap_eV": 0.0, "states_at_fermi_level_per_eV_per_atom": 0.8, "unenhanced_sommerfeld_coefficient_mJ_per_K2_per_mol_of_atoms": 1.9, "density_g_per_cm3": 3.04, "volume_Å3_per_atom": 14.56, "magnetic_order": "ferromagnetic", "kind_of_order_is_decided_in_this_method": true, "net_moment_μB_per_formula_unit": 2.0, "dimensions_of_bonding": 3, "is_polar": false, "nearest_neighbours_Å": {"Zn–F": 1.91, "Na–F": 2.17, "K–F": 2.87}, "neighbours": {"K1": "12 F (6 at 2.92 and 6 at 3.04 Å) [KF₁₂ cuboctahedron]", "K2": "12 F (3 at 2.87, 6 at 2.93 and 3 at 3.07 Å) [KF₁₂ cuboctahedron]", "Na": "6 F (3 at 2.17 and 3 at 2.19 Å) [NaF₆ octahedron, angles 85 to 92°]", "Zn": "6 F at 1.91 Å [ZnF₆ octahedron]", "F1": "2 Na at 2.17 Å (180° apart) and 4 K (2 at 2.87 and 2 at 2.92 Å)", "F2": "1 Zn at 1.91 Å, 1 Na at 2.19 Å and 4 K (2 at 2.93, 1 at 3.04 and 1 at 3.07 Å)"}, "shortest_distances_of_other_pairs_Å": {"K–Na": 3.5, "K–Zn": 3.64}, "lowest_mixture_of_other_formulas": [{"formula": "K2NaZnF6", "space_group": "Fm-3m", "share_of_atoms": 0.667, "formation_energy_eV_per_atom": -2.65, "structure_is_from": "Alexandria"}, {"formula": "KF2", "space_group": "I4/mmm", "share_of_atoms": 0.2, "formation_energy_eV_per_atom": -2.048, "structure_is_from": "our own calculations"}, {"formula": "NaF", "space_group": "Fm-3m", "share_of_atoms": 0.133, "formation_energy_eV_per_atom": -2.951, "structure_is_from": "the Materials Project"}], "energy_above_that_mixture_meV_per_atom": 45}, "notes_on_the_results": {"notes": ["Through its 6 F, Na shares corners with 3 Na (Na–F–Na 180°) and 3 Zn. Through its 6 F, Zn shares corners with 6 Na. That count leaves out K.", "The Zn ions lie on a symmetry axis and, by a rough count from the net moment, may have their d level partly filled. Uniform strains that split it led to no clearly lower state, but no run started from a Jahn–Teller distortion that alternates from ion to ion. So r²SCAN could have missed a gap that needs such a distortion, or an order of the orbitals or charges.", "Its Fermi level lies about 0.2 eV below a gap of about 7.0 eV, with 2 holes between them for every 15 atoms."]}, "run_times": {"relaxation_and_ground_state": ["The learned potential PET-MAD, first guess at the structure, which DFT may not use (15 atoms): 9 s on 4 vCPUs (AMD EPYC).", "r²SCAN single point, 7 runs (15 atoms): from 8 s (100 k-points, light settings) to 29 s (72 k-points, spin-polarised, light settings) on 4 vCPUs (Intel Xeon), summing to 1.9 min.", "r²SCAN single point, 8 runs (spin-polarised): from 7 s (30 atoms, 50 k-points, light settings) to 61 s (30 atoms, 225 k-points) on 16 vCPUs, summing to 3.2 min.", "r²SCAN relaxation, 3 runs (spin-polarised): from 15 s (15 atoms, 240 k-points, 5 steps) to 2.5 min (30 atoms, 108 k-points, 13 steps) on 16 vCPUs (Intel Xeon), summing to 4.1 min.", "r²SCAN single point with band energies, 2 runs (15 atoms, 525 k-points, spin-polarised): 17 s (bands at 13 k-points) and 21 s (bands at 117 k-points) on 16 vCPUs (Intel Xeon).", "Together these used 2.2 vCPU-hours."]}}